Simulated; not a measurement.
{"formula": "Ti5Fe4Pd", "space_group": "P4/mmm", "property": "magnetic ground state among collinear orders", "method": {"name": "r²SCAN", "program": "dft", "known_error": "On metals of V to Ni other than oxides and halides in our tests, it told rightly whether a magnet has a net moment or is an antiferromagnet in 82 of 96, made strong magnets' net moments 14% too large on average, and gave moments to 13 of 22 that have no magnetic order. Its competing phases and elements may have used any of our builds. Put on one zero, their energies agreed within 0.13 meV per atom in nine of ten, but about one magnetic run in fifty ended in another state."}, "notes": ["The moments are spins alone, and a site's is that within a sphere whose radius is about 0.4 of its atom's shortest bond.", "A label such as Ti1 counts that element's sites, in the structure's order.", "r²SCAN puts the magnetic metals Cr, Fe and Co too low in energy beside many of their compounds, so one that has been made can seem unstable, most of all where that element is among its competing phases.", "Plain r²SCAN's moments in the antiferromagnetic metals that we tested were about right where the measured ones are large, but 1 to 2 μB too high where those are about 2 μB or less. Plain r²SCAN also gives moments, small or large, to many metals that have no magnetic order."], "caution": "Some of these results are doubtful; see the notes after them.", "structure": {"cell": {"a": 2.996, "c": 15.407}, "sites": [["Ti", "1a", 0, 0, 0], ["Ti", "2g", 0, 0, 0.1935], ["Ti", "2g", 0, 0, 0.3853], ["Fe", "2h", 0.5, 0.5, 0.0977], ["Fe", "2h", 0.5, 0.5, 0.2946], ["Pd", "1d", 0.5, 0.5, 0.5]], "relaxed_in": "r²SCAN", "starting_structure": "a calculated one from the Alexandria database"}, "values": {"magnetic_order": "antiferromagnetic", "kind_of_order_is_decided_in_this_method": false, "net_moment_μB_per_formula_unit": 0.0, "site_moments_μB": {"Ti1": [0.85, -0.85], "Ti2": [0.79, -0.79], "Ti3": [0.55, -0.55], "Fe1": [1.8, -1.8], "Fe2": [1.74, -1.74]}, "list_of_orders": [{"order": "the ground state's order (spins opposed in all of the Fe1–Ti2 pairs at 2.59 Å, all of the Fe1–Ti1 pairs at 2.60 Å, none of the Fe1–Fe2 pairs at 3.03 Å and all of the Fe2–Fe2 pairs at 6.24 Å)", "energy_meV_per_magnetic_atom": -0.7}, {"order": "spins opposed in all of the Fe1–Ti2 pairs at 2.59 Å, all of the Fe1–Ti1 pairs at 2.60 Å, none of the Fe1–Fe2 pairs at 3.03 Å and none of the Fe2–Fe2 pairs at 6.24 Å", "energy_meV_per_magnetic_atom": 0}, {"order": "spins opposed in all of the Fe1–Ti2 pairs at 2.59 Å, all of the Fe1–Ti1 pairs at 2.60 Å, half of the Fe1–Fe2 pairs at 3.03 Å and all of the Fe2–Fe2 pairs at 6.24 Å (0.7 μB on only 2/3 of the Ti)", "energy_meV_per_magnetic_atom": 33}]}, "ground_state": {"method": "r²SCAN", "program": "dft", "energy_above_hull_meV_per_atom": 9}, "notes_on_the_results": {"notes": ["By their coarse meshes of k-points, the list's energies can be several meV off.", "The magnetic order is undecided, since the lowest states are too close to rank with confidence. One of them has a net moment of 1.9 μB per formula unit, and the values are for another. Spins are parallel out to 6.04 Å, and opposed in all of the Fe2–Fe2 pairs at 6.33 Å and in none at 6.70 Å.", "This is the lowest state found from 63 collinear starts. The list's distances and energies, per Fe, are from rougher runs with fewer k-points, on the structure relaxed from parallel spins. With the two compared states relaxed and with the full k-points, this state lies 2.4 meV per Fe below the state that parallel spins led to. Some spins of a parallel start turned over by themselves, so there is no relaxed parallel state to compare with. The list leaves out further states, from +37 up."]}}